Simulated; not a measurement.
{"film": "amorphous In–Ga–Sn oxide (In:Ga:Sn = 1:1:1)", "defect": "one added H", "series": "Added H atoms in amorphous In–Ga–Sn oxide (In:Ga:Sn = 1:1:1), from site to site", "method": "Plane-wave PAW DFT in our DFT code, at the one k-point (¼, ¼, ¼) and at the film's own fixed lattice. r²SCAN found the structures, with the middle of a smooth cutoff at 330 eV in the searches and then at 540 eV. HSE06, DD-PBE0 and HISS are single points at those structures, at 510 eV. DD-PBE0 has 1/ε∞ = 0.269 of exact exchange, by the film's calculated ε∞, and HISS is a double range-separated hybrid. An even number of electrons was relaxed without spin, and then tested for a lower magnetic state in r²SCAN, but in the hybrids only at saddles with a narrow gap. \"HSE06, relaxed\" is no single point, but has each structure converged again in HSE06. At each charge DFT relaxed starting structures about the site, and for a full shell that stayed there a learned potential proposed more. The lowest form at the site was taken, which needn't be the lowest in the cell. Where hops were searched, it then settled, step by step, into any lower minimum that it reaches with its electrons kept, either over less than 0.2 eV or, if that minimum is no hop away, by a way no higher than its lowest hop. Values are for the settled form unless they say otherwise. H was searched throughout one sphere, of radius 3.5 Å about an O, so its forms lie at different places. At +1 it's a hydroxyl. At −1 it was searched as H⁻ on metal, and separately as a hydroxyl beside two electrons that metals trap within 4.2 Å of the H, and a level takes the lower of those in each method unless it says otherwise. That second search mostly began by drawing two metals together as the O between them made way, or by making room for a lone pair on any Sn, Sb or Ge. It had no learned potential, hops or settling, so how fast its form arises is unknown, and charge 0 wasn't started from it. A formation energy has the Fermi level at the conduction edge, counts O from ½O₂ and H from ½H₂ at rest, and has Kumagai and Oba's correction for a charge's images. A level (q/q′) is the Fermi level at which those charges tie. Levels are counted from the same method's conduction edge in the perfect cell, with its atoms at rest, so a negative one is in the gap and a positive one in the band. That edge is at Γ, from a 2×2×2 mesh. Electrons that spread over more than a quarter of the atoms are the band's, and give no value. Atoms' shares and charges, lengths and harmonic wavenumbers are r²SCAN's. A free energy adds the ideal gas and three modes for each atom that comes or goes, and no other change in the film's vibrations or edges. To see whether the glass itself had relaxed, each full shell's form was undone, with any missing O put back in the best of up to 25 holes. A form one hop away wasn't, and may include such a gain. It's the end of one of the lowest few hops, and others may end lower. A metal counts as bonded to O and to H within 2.65 and 2.45 Å for In, 2.35 and 2.2 Å for Ga and 2.6 and 2.35 Å for Sn. A bond to O is broken or made if it passes that by 0.15 Å on both sides. Coordinates are in Å from the O, the vacant site, the H or the middle of two H.", "film's_making": "The film is modelled by 6 cubic and periodic cells of 152 atoms, with no surface and no hydrogen of their own. They're fully oxidised (In at +3, Ga at +3, Sn at +4), so no cation dopes them, and they have no carriers. A learned potential cooled each from a melt, at 30 K/ps from 1,900 to 700 K, at no pressure. Its cations began mixed at random, and cells so small can't show whether they would separate. r²SCAN relaxed the cells to zero pressure, though a cube keeps a shear stress, mostly of 1 to 2 GPa, and aged them: it put a vacancy (neutral, and +2) or a proton at each O, or a hydride beside each metal atom, relaxed, undid that and relaxed again, and kept forms that were over 0.04 eV lower with no O–O or metal–metal bond. A wider search can still find lower ones. A sputtered or ALD film isn't made so, and its structure may differ.", "known_errors": "A random sample of defects was repeated, across some tens of amorphous oxides of In or Sn with various other cations. At the same structures, 34 r²SCAN levels differed in VASP by 0.03 eV, and 70 formation energies by 0.05 (root mean squares; 2 and 4% of the gap). From each method's conduction edge, 136 levels lay on average 0.53 eV higher in r²SCAN than in the RPA with G₀W₀'s edge, and 0.38 higher in HSE06 (20 and 14% of G₀W₀'s gap). DD-PBE0's and HISS's differed from the RPA's by 2 and 4% of it (root mean squares), though their gaps are 19 and 23% wider. None of those was a one-electron level, or that of a hydroxyl's own search. At 16 sites in ten oxides with other cations than In, Ga and Zn, about 50% more starts were added to r²SCAN's search for a hydroxyl at −1. Fourteen kept their energy within 0.05 eV. One came out 0.09 eV higher, and one 0.74 lower, which lowers its level by about a third of r²SCAN's gap. The following tests are of the same methods in amorphous In–Ga–Zn oxides. At 34 sites r²SCAN's search was repeated with twice the effort and another seed. Of their 60 forms, 49 kept their energy within 0.05 eV. Seven came out lower, by up to 0.4 eV (about 30% of r²SCAN's gap), and four higher, by up to 0.75. Forms in five compositions were relaxed again in cells eight times as large, in r²SCAN at the lower cutoff and with no new search. Some bare vacancies then gave their electrons to the band, and fell by 0.4 to 1.5 eV (30% of r²SCAN's gap or more), so the small cell can hold forms that a film wouldn't. They were all three neutral ones whose filled level lay within 0.3 eV of the conduction edge, three of 13 from there to 0.7, and seven of nine at +1 within 0.6, but none of 13 deeper forms. With electrons kept at the defect, 39 levels moved by 0.05 eV (root mean square; 4% of that gap), and 81 formation energies by 0.06, but 20 others, in which more than five atoms move over 0.5 Å, by 0.18 (15%). Those tests were made before the hydroxyl was searched at −1. With about twice the starts its energy stayed within 0.05 eV at 17 of 24 sites, fell at six, by up to 0.3 eV (about 25% of r²SCAN's gap), and rose at one, by 0.4. A site then also starts from the whole cell's other minima, which lowered about one in eight, by a median of 0.3 eV and up to 1.2. Others may be missed by as much. In cells eight times as large, 20 forms with two electrons trapped beside one H were relaxed again too. Five of the nine whose filled level lay over r²SCAN's conduction edge or within 0.3 eV of it gave them to the band, but none of 11 deeper ones. With their electrons kept, their levels moved by 0.05 eV (root mean square; 3% of r²SCAN's gap). With the hydroxyl, 13 r²SCAN levels differed in VASP by 0.02 eV (2% of the gap), and 11 lay on average 0.57 eV over the RPA's, HSE06's 0.36 over, DD-PBE0's 0.04 under and HISS's 0.06 over (19, 12, 1 and 2% of G₀W₀'s gap). The correction for images puts its whole charge at the H, which by a model of two point charges lowers its level by about 0.02 eV.", "lab_check": "Nothing that this method gives for defects in this film has been checked against measurements. Against six measured amorphous oxides with Sn or Mg, HSE06's gaps were on average 31% too narrow, and HISS's and DD-PBE0's 12 and 15% off (root mean squares). What follows is of the same method in oxides of In, Ga and Zn alone. We found no measured thermodynamic level or formation energy of this defect in an amorphous film, so those and their trends with composition are unchecked. r²SCAN and HSE06 make H a shallow donor in crystalline ZnO, In₂O₃ and β-Ga₂O₃, as H or muonium is observed to be, while DD-PBE0 and HISS put its (+1/−1) level 0.3 eV under β-Ga₂O₃'s conduction edge. In dense amorphous InGaZnO₄ each method makes the lowest H⁺ stabler than the lowest H⁻ up to the conduction edge, in all eight cells, and in HSE06 no neutral atom was stable at any of 58 sites, as measured carriers and muons imply. A hydroxyl beside two trapped electrons, which was searched after that check, is stabler than the cell's lowest H⁺ at the edge in one of them in DD-PBE0 and HISS, and in none in r²SCAN or HSE06. With no bar set, H⁻'s filled level there (at the 50 or so sites where it stood out from the valence band) was on average 27% shallower in HSE06 than a measured state that grows with H but may be OH's, and 3 to 6% deeper in HISS and DD-PBE0. Five of hydrogen's harmonic wavenumbers in crystalline ZnO and In₂O₃ were 5.3% from measured ones in r²SCAN (root mean square, with the stretches' anharmonicity taken out), which just misses our bar of 5%. HSE06's gap of amorphous InGaZnO₄ is 21% under measured ones, and DD-PBE0's and HISS's are 8 to 9% over.", "cell": {"atoms": "In19 Ga19 Sn19 O95", "side_Å": 12.46, "film's_density_g/cm³": 6.24}, "site": "cell 1, site 128, an O that was chosen at random, apart from its cell's others", "cell's_gap_eV": {"r²SCAN": 1.61}, "calculated_static_permittivity_in_the_correction": 13.7, "charges": [{"charge": "+1", "starting_structures": "55, of which 17 went to another place or bonding", "hydrogen_is": "a hydroxyl", "hydrogen": [{"nearest_O_Å": 0.972, "next_O_Å": 2.3, "between_those_O_Å": 3.2, "nearest_O's_metals": "Sn at 2.13 Å (5 O), Sn at 2.34 Å (6 O)", "Bader_charge_e": 0.59}], "from_the_chosen_site_Å": 2.94, "film's_change": {"furthest_move": "In by 0.29 Å"}, "atoms_within_3.5_Å_xyz": "H 0.00 0.00 0.00; O -0.86 -0.44 -0.07; O 1.42 1.81 0.02; O 1.54 -0.60 1.82; Sn -2.51 0.71 0.64; Ga 1.51 1.31 1.82; Sn -0.42 -2.69 0.39; In -0.23 2.63 -1.26; O 1.52 -2.51 -0.17; O -1.56 2.47 0.37; O 1.00 -0.59 -2.79; O -1.34 1.31 -2.47; O -0.96 -2.51 -1.59; In -1.15 -0.72 -2.82; O -2.21 -0.08 2.43; O 3.16 -0.42 -0.79; O 0.07 2.16 2.60", "H's_wavenumbers_cm⁻¹": [3641, 939, 569], "formation_energy_eV": {"r²SCAN": -1.11}, "of_which_the_images'_correction_in_r²SCAN_eV": 0.11, "to_add_for_a_free_energy_eV": {"for its H, against 0.05 bar of H₂": {"100 °C": 0.43, "250 °C": 0.55}}}, {"charge": "0", "searched_without": "any start from the hydroxyl beside trapped electrons, which with one electron may be a form too, and the lowest", "starting_structures": "2, of which 2 gave electrons to the conduction band", "no_form": "r²SCAN found none here, and the hybrids weren't tried."}, {"charge": "−1", "searched_as": "H⁻ on metal", "starting_structures": "45, of which 6 went to another place or bonding and 16 gave electrons to the conduction band", "hydrogen_is": "H on metal", "hydrogen": [{"nearest_O_Å": 2.491, "its_metals": "In at 1.76 Å (4 O)", "Bader_charge_e": -0.41}], "from_the_chosen_site_Å": 2.85, "film's_change": {"furthest_move": "O by 1.63 Å", "move_over_0.5_Å": "2 O and 1 In", "bonds_broken": "2 In–O, 1 Ga–O and 1 Sn–O", "bonds_made": "1 In–O, 1 Ga–O and 1 Sn–O"}, "atoms_within_3.5_Å_xyz": "H 0.00 0.00 0.00; In -0.60 -1.64 0.29; In 2.38 -0.34 0.60; O 1.95 1.55 -0.10; In 0.40 2.40 0.98; O 1.30 -1.88 1.41; O 2.01 -0.96 -1.51; O -2.58 0.27 -0.81; O 0.37 1.02 2.65; O -0.82 2.62 -0.88; Ga -1.66 1.36 -1.98; O -2.01 -1.17 1.80; O -0.24 0.57 -2.90; Ga 1.57 0.62 -2.57; O -1.70 -2.25 -1.46", "H's_wavenumbers_cm⁻¹": [1632, 767, 582], "highest_filled_Kohn–Sham_level_with_over_8%_on_H,_where_near_or_over_the_valence_edge_eV": {"r²SCAN": -1.29}, "formation_energy_eV": {"r²SCAN": 1.56}, "of_which_the_images'_correction_in_r²SCAN_eV": 0.1, "a_lower_form_one_hop_away": {"hop": "H moves among the metals", "barrier_in_r²SCAN_eV": 0.27, "formation_energy_eV": {"r²SCAN": 1.09}}, "to_add_for_a_free_energy_eV": {"for its H, against 0.05 bar of H₂": {"100 °C": 0.3}}}, {"charge": "−1", "searched_as": "a hydroxyl beside two trapped electrons", "starting_structures": "112, of which 26 went to another place or bonding, 62 gave electrons to the conduction band and 8 trapped their charge elsewhere in the film", "hydrogen_is": "a hydroxyl", "hydrogen": [{"nearest_O_Å": 0.982, "next_O_Å": 2.04, "between_those_O_Å": 2.94, "nearest_O's_metals": "Sn at 2.16 Å (6 O), In at 2.30 Å (6 O), In at 2.38 Å (6 O)", "Bader_charge_e": 0.6}], "trapped_electrons": {"of_the_highest_filled_level": "Sn with 3 O has 29% (and gains 0.90 e)"}, "from_the_chosen_site_Å": 3.3, "film's_change": {"furthest_move": "O by 1.03 Å", "move_over_0.5_Å": "2 O, 1 In and 1 Ga", "bonds_broken": "1 Ga–O and 1 Sn–O", "bonds_made": "2 In–O"}, "atoms_within_3.5_Å_xyz": "H 0.00 0.00 0.00; O -0.06 0.95 -0.22; O 0.12 -1.53 1.35; In -1.98 1.28 1.00; Sn 1.59 -0.44 2.03; Sn 1.08 1.39 -2.00; O -0.14 1.17 2.39; O -2.41 -0.80 1.04; O 0.15 -0.19 -2.75; O 0.74 -2.47 -1.22; O 2.62 0.31 -1.13; In 0.81 2.78 1.04; O -2.27 -1.09 -1.85; Ga -0.83 -2.22 -2.08; O 2.37 1.40 1.72", "H's_wavenumbers_cm⁻¹": [3432, 988, 815], "trapped_electrons'_Kohn–Sham_level_eV": {"r²SCAN": -0.26}, "formation_energy_eV": {"r²SCAN": 0.33}, "of_which_the_images'_correction_in_r²SCAN_eV": 0.1, "to_add_for_a_free_energy_eV": {"for its H, against 0.05 bar of H₂": {"100 °C": 0.44}}, "relaxed_at_+1,_in_r²SCAN_at_the_lower_cutoff": {"over_the_form_given_at_+1_eV": 0.55, "film's_furthest_atom_from_its_first_place_Å": 0.57}}], "level_(+1/−1)_from_the_conduction_edge_eV": {"r²SCAN": 0.72}, "that_level_with_each_form_at_−1_eV": {"searched as H⁻ on metal": {"r²SCAN": 1.34}, "searched as a hydroxyl beside two trapped electrons": {"r²SCAN": 0.72}}, "that_level_with_the_lower_forms_one_hop_away_eV": {"r²SCAN": 0.72}, "stable_charge_at_the_conduction_edge,_before_any_hop": {"r²SCAN": "+1"}, "those_methods_agree_on_it": true, "repeats": [{"method": "r²SCAN in VASP 6.6.1, with its usual PAW potentials (In_d, Ga_d, Sn_d, O and H), at 600 eV and at the same k-point and structures. Where a filled level lies within 0.5 eV of the conduction edge, the lower of a singlet and a triplet is taken. A charged cell's PBEsol start warns of BRMIX, as it begins from neutral atoms. The gases, the alignment, the gap and the edge are VASP's own, the last two from a run at Γ alone.", "cell's_gap_eV": 1.59, "level_(+1/−1)_with_the_first_form_at_−1,_from_the_conduction_edge_eV": 1.34}], "notes": ["In the first form at −1, the film doesn't go back once the defect is undone, but in r²SCAN stays 0.56 eV over where it began.", "HSE06's relaxation of the perfect film moved an atom by 0.5 Å, so its formation energies may include a change of the film's own.", "In the second form at −1, in r²SCAN, the highest filled level lies over the conduction edge or within 0.3 eV of it, so in a larger cell the band may take its electrons."], "note_on_the_runs": "A run of rough relaxations has up to four, with the time of all and the steps of the longest.", "run_times": ["rough r²SCAN relaxations of a search, in our DFT code, 62 runs (152 to 153 atoms): 56 to 2,378 s each on 4 vCPUs (AMD EPYC, AMD EPYC 9755, Intel Xeon).", "relaxations with a learned potential, and not DFT, 2 runs (153 atoms): 7 to 8 s each on one shared H100.", "r²SCAN relaxation and single point, in our DFT code, 6 runs (152 to 153 atoms): 135 to 271 s each on 8 vCPUs (AMD EPYC, AMD EPYC 9755, Intel Xeon).", "single points in HSE06, DD-PBE0, HISS, with the search for lower states, in our DFT code, 4 runs (152 to 153 atoms): 36 to 67 s each on one H100.", "HSE06 relaxation and single point, in our DFT code, 4 runs (152 to 153 atoms): 21 to 29 s each on one H100.", "r²SCAN force constants by finite differences, in our DFT code, 3 runs (153 atoms): 445 to 504 s each on 8 vCPUs (AMD EPYC 9755, Intel Xeon).", "the molecule H₂ in each method, in our DFT code (2 atoms): 237 s on 8 vCPUs (Intel Xeon).", "single points in r²SCAN, HSE06, DD-PBE0, HISS, with the search for lower states, in our DFT code (152 atoms): 102 s on one H100.", "single points in HSE06, with the search for lower states, in our DFT code (152 atoms): 38 s on one H100."]}